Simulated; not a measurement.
{"formula": "CaBi2B4O10", "space_group": "P-1", "property": "large polarons", "method": {"name": "r²SCAN, by Fröhlich's model and Feynman's solution of it, from the band masses, the Born charges and the vibrations at Γ", "program": "dft", "known_error": "In our tests on six simple semiconductors and halides, the electrons' coupling lay within 20% of the value that follows from measurements in five (listed by Devreese, arXiv:cond-mat/0004497) and was half of it in CuCl (whose measured phonon we took from memory), and holes, edges of d or f bands and compounds of Pb, Bi or Po weren't tested."}, "notes": ["Spin–orbit coupling is left out. Where an edge is made of the levels of Bi, other than s levels, it can change that carrier's mass severalfold, and the other values change with the mass.", "Masses are in electron masses, at the polar phonons' energy from each band edge, and α is the Fröhlich coupling. The model leaves out short-range forces, which can trap a carrier whatever its α.", "Here k is in the reciprocal vectors of the cell that is given.", "The remaining notes are on the crystal's structure and ground state.", "With spin–orbit coupling a gap in r²SCAN is usually too narrow, so it needn't be nearer the real one than the gap without."], "caution": "Some of these results are doubtful; see the notes after them.", "values": {"electron_frohlich_coupling": 5.95, "electron_polaron_binding_meV": null, "electron_polaron_mass_m_e": null, "hole_frohlich_coupling": null, "hole_polaron_binding_meV": null, "hole_polaron_mass_m_e": null, "mean_longitudinal_polar_phonon_meV": 52}, "structure": {"cell": {"a": 6.651, "b": 6.867, "c": 9.566, "alpha": 93.68, "beta": 108.69, "gamma": 100.78}, "sites": [["Ca", "2i", 0.0331, 0.3754, 0.1727], ["Bi", "2i", 0.2613, 0.8694, 0.3286], ["Bi", "2i", 0.3059, 0.4689, 0.6002], ["B", "2i", 0.1473, 0.8826, 0.6331], ["B", "2i", 0.204, 0.1786, 0.8309], ["B", "2i", 0.3891, 0.6998, 0.0627], ["B", "2i", 0.4063, 0.2561, 0.1055], ["O", "2i", 0.0652, 0.3056, 0.7518], ["O", "2i", 0.0728, 0.6775, 0.6074], ["O", "2i", 0.1112, 0.9684, 0.7577], ["O", "2i", 0.1967, 0.6522, 0.0814], ["O", "2i", 0.2181, 0.1856, 0.989], ["O", "2i", 0.2453, 0.988, 0.5479], ["O", "2i", 0.3524, 0.6112, 0.4114], ["O", "2i", 0.3945, 0.6946, 0.918], ["O", "2i", 0.4044, 0.2911, 0.2456], ["O", "2i", 0.4214, 0.2443, 0.8199]], "relaxed_in": "r²SCAN", "starting_structure": "a guess, made by putting other elements into another crystal's structure, and relaxing or resizing it with learned potentials"}, "ground_state": {"method": "r²SCAN", "program": "dft", "energy_above_hull_meV_per_atom": 0, "magnetic_order": "none"}, "notes_on_the_results": {"notes": ["ε∞ is 3.66 and ε₀ is 15.1, and 1/ε∞ − 1/ε₀, as a mean over directions, is 0.204. The longitudinal polar modes that screen most lie between 19 and 169 meV. One mean stands for them only roughly.", "Electrons, at a point near k = (0.36, 0.17, −0.12): the conductivity mass is 2.6, and α uses ⟨√m⟩² = 2.8. Summed over the polar modes, α is 5.95, and with a mean phonon of 52 meV the length √(ħ/2mω) is 5.2 Å. The polaron is bound by 344 meV, and its mass is 23. By direction and band, the masses run from about 1.8 to 5.5 or more, so one mass stands for them only roughly. The polaron's binding and mass count as no value, since so strongly coupled a carrier may well trap itself and hop, which a large polaron's model doesn't describe.", "Holes, at Γ: the conductivity mass is 2.8, and α uses ⟨√m⟩² = 3.8. Summed over the polar modes, α is 6.88, and with a mean phonon of 52 meV the length √(ħ/2mω) is 4.4 Å. The polaron is bound by 411 meV, and its mass is 110. With the band's anisotropy, the coupling is taken to add to the polaron's mass as α = 8.29 would in a round band. By direction and band, the masses run from about 1.8 to 19 or more, so one mass stands for them only roughly. The polaron's binding and mass are unsure, since so strongly coupled a carrier may well trap itself and hop, which a large polaron's model doesn't describe. None of these numbers for the holes counts as a value, since in r²SCAN another valley at a point near k = (0.37, 0.35, −0.1), or a flat stretch of the band, lies within 0.05 eV of their edge, and the model leaves that out.", "The remaining notes are on the crystal's structure and ground state.", "Without spin–orbit coupling, a wide gap in r²SCAN of an oxide of Bi is typically within about 10% of the measured edge of absorption."]}, "run_times": {"this_property": ["r²SCAN DFPT Γ-point phonons, permittivity and Born charges with their ground state (34 atoms, 24 k-points, further k-points of its own for the field's response): 46 s on 16 vCPUs (AMD EPYC).", "r²SCAN single point with band energies, 4 runs (34 atoms, 24 k-points): from 12 s (bands at 15 k-points) to 94 s (bands at 393 k-points) on 16 vCPUs (Intel Xeon), summing to 2.7 min.", "Together these used 55 vCPU-minutes."]}}